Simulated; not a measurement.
{"formula": "KIO4", "space_group": "I4_1/a", "property": "infrared spectrum", "method": {"name": "r²SCAN, from the harmonic vibrations at Γ and the Born charges", "program": "dft", "known_error": "In our tests of r²SCAN on 200 measured infrared and Raman lines of 41 crystals, half of the frequencies were within 1.6% and nine in ten within 7%, soft ones worst, but no intensity was compared with a measurement."}, "notes": ["By symmetry, the optical modes are 3Ag + 5Bg + 5Eg, seen in Raman spectra alone; 4Au + 4Eu, seen in infrared spectra alone; and 3Bu, seen in neither.", "Only a few kinds of bond are examined in naming a mode's motion, so it may also stretch others.", "The lines are at their harmonic, transverse frequencies. Stability away from Γ wasn't calculated. Intensities are areas, averaged over directions and for a mole of the formula as it's written. A relative one has the largest as 100, and is null where symmetry forbids the line. Brackets give the direction of the field that is absorbed. Only the main shares of the kinetic energy are given.", "The values leave out spin–orbit coupling.", "The remaining notes are on the crystal's structure and ground state.", "The gap in r²SCAN is typically 20 to 30% too narrow, by our tests."], "values": {"infrared_active_lines": 8, "strongest_line_cm-1": 851, "its_intensity_km_per_mol": 583, "total_intensity_km_per_mol": 1512, "highest_polar_longitudinal_frequency_cm-1": 884, "lines": [{"frequency_cm-1": 70, "symmetry": "Bg", "relative_intensity": null, "raman_active": true, "kinetic_energy": "I 66%, O 22%", "motion": "shifts IO₄ groups"}, {"frequency_cm-1": 92, "symmetry": "Eg", "relative_intensity": null, "raman_active": true, "kinetic_energy": "I 65%, O 25%", "motion": "shifts IO₄ groups"}, {"frequency_cm-1": 100, "symmetry": "Eu (⊥ c)", "relative_intensity": 11, "raman_active": false, "kinetic_energy": "O 81%, K 18%", "motion": "turns IO₄ groups"}, {"frequency_cm-1": 119, "symmetry": "Eg", "relative_intensity": null, "raman_active": true, "kinetic_energy": "K 80%"}, {"frequency_cm-1": 131, "symmetry": "Au (∥ c)", "relative_intensity": 7, "raman_active": false, "kinetic_energy": "K 82%"}, {"frequency_cm-1": 138, "symmetry": "Eu (⊥ c)", "relative_intensity": 12, "raman_active": false, "kinetic_energy": "K 65%, O 25%"}, {"frequency_cm-1": 144, "symmetry": "Bu", "relative_intensity": null, "raman_active": false, "kinetic_energy": "O 100%", "motion": "turns IO₄ groups"}, {"frequency_cm-1": 146, "symmetry": "Ag", "relative_intensity": null, "raman_active": true, "kinetic_energy": "O 100%", "motion": "turns IO₄ groups"}, {"frequency_cm-1": 147, "symmetry": "Bg", "relative_intensity": null, "raman_active": true, "kinetic_energy": "K 87%"}, {"frequency_cm-1": 175, "symmetry": "Eg", "relative_intensity": null, "raman_active": true, "kinetic_energy": "O 89%", "motion": "turns IO₄ groups"}, {"frequency_cm-1": 246, "symmetry": "Au (∥ c)", "relative_intensity": 21, "raman_active": false, "kinetic_energy": "O 87%", "motion": "bends IO₄ groups"}, {"frequency_cm-1": 271, "symmetry": "Ag", "relative_intensity": null, "raman_active": true, "kinetic_energy": "O 100%", "motion": "bends IO₄ groups"}, {"frequency_cm-1": 289, "symmetry": "Bg", "relative_intensity": null, "raman_active": true, "kinetic_energy": "O 99%", "motion": "bends IO₄ groups"}, {"frequency_cm-1": 301, "symmetry": "Eu (⊥ c)", "relative_intensity": 38, "raman_active": false, "kinetic_energy": "O 81%, I 18%", "motion": "bends IO₄ groups"}, {"frequency_cm-1": 302, "symmetry": "Bu", "relative_intensity": null, "raman_active": false, "kinetic_energy": "O 100%", "motion": "bends IO₄ groups"}, {"frequency_cm-1": 320, "symmetry": "Au (∥ c)", "relative_intensity": 12, "raman_active": false, "kinetic_energy": "O 93%", "motion": "bends IO₄ groups"}, {"frequency_cm-1": 329, "symmetry": "Eg", "relative_intensity": null, "raman_active": true, "kinetic_energy": "O 88%", "motion": "bends IO₄ groups"}, {"frequency_cm-1": 340, "symmetry": "Bg", "relative_intensity": null, "raman_active": true, "kinetic_energy": "O 90%", "motion": "bends IO₄ groups"}, {"frequency_cm-1": 810, "symmetry": "Ag", "relative_intensity": null, "raman_active": true, "kinetic_energy": "O 100%", "motion": "stretches I–O symmetrically"}, {"frequency_cm-1": 813, "symmetry": "Bu", "relative_intensity": null, "raman_active": false, "kinetic_energy": "O 100%", "motion": "stretches I–O symmetrically"}, {"frequency_cm-1": 839, "symmetry": "Au (∥ c)", "relative_intensity": 59, "raman_active": false, "kinetic_energy": "O 86%", "motion": "stretches I–O antisymmetrically"}, {"frequency_cm-1": 845, "symmetry": "Eg", "relative_intensity": null, "raman_active": true, "kinetic_energy": "O 84%, I 16%", "motion": "stretches I–O antisymmetrically"}, {"frequency_cm-1": 851, "symmetry": "Eu (⊥ c)", "relative_intensity": 100, "raman_active": false, "kinetic_energy": "O 84%, I 16%", "motion": "stretches I–O antisymmetrically"}, {"frequency_cm-1": 859, "symmetry": "Bg", "relative_intensity": null, "raman_active": true, "kinetic_energy": "O 84%, I 16%", "motion": "stretches I–O antisymmetrically"}]}, "structure": {"origin_choice": 2, "cell": {"a": 5.746, "c": 12.481}, "sites": [["K", "4a", 0, 0.25, 0.125], ["I", "4b", 0, 0.25, 0.625], ["O", "16f", 0.1334, 0.0314, 0.7046]], "relaxed_in": "r²SCAN", "starting_structure": "a calculated one from the Materials Project"}, "ground_state": {"method": "r²SCAN", "program": "dft", "energy_above_hull_meV_per_atom": 78, "magnetic_order": "none"}, "notes_on_the_results": {"notes": ["The Born charges, as means over directions and each element's atoms, are 1.31 for K, 3.42 for I and −1.18 for O. A line's dipole needn't follow from the mean Born charges, since their principal values run from −1.67 to −0.90 for O."]}, "run_times": {"this_property": ["r²SCAN DFPT Γ-point phonons, permittivity and Born charges with their ground state (12 atoms, 4×4×4 k-mesh, further k-points of its own for the field's response): 17 s on 16 vCPUs (AMD EPYC)."]}}